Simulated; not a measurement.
{"material": "amorphous SiO₂/largely crystalline HfO₂ with an oxide layer of 75% Mo and 25% Ta", "family": "dipole layers between amorphous silica and largely crystalline hafnia", "design": {"dopant": "Ta", "codopant": "Mo", "share": 75}, "added_cations_1e14_per_cm2": {"Mo": 5.44, "Ta": 1.81}, "method": "Learned potentials made this structure. NEP89 quenched the two films, and PET-MAD relaxed them, and then, with every mass set to 25 u, melted the middle of the stack at 5000 K, held it at 3200 K for 4.5 ps, cooled it to 1400 K in 9 ps and then to 100 K, and relaxed it. r²SCAN at 500 eV (PAW, Γ point, dipole correction) then relaxed it for up to 12 steps, towards 0.12 eV/Å. Atoms tagged 0 stayed where the potentials put them, and those tagged 2 moved as one body. The undoped stacks' and crystalline oxides' values were calculated beforehand in the DFT code, with the same PAW files. A threshold shift is the vacuum step of a blank, which is the same stack with a layer of HfO₂, less this stack's.", "check_against_measurements": "This method missed its check: for six elements, differences between mean shifts were 0.32 V off, where 0.25 was allowed and predicting no change gives 0.44. That supports a large change's direction, and not its size. The other quantities are unchecked. No measured shift was compared for Mo.", "limits": "There is no silicon channel, gate metal or fixed charge, and the layer was put at the interface by hand. The potentials have no explicit long-range electrostatics. PET-MAD's energies favour large dipoles more than r²SCAN's do, so it probably exaggerates differences between layers. The slab's free faces can set its gap. The melt's height is fixed by an assumed volume for each oxide, which the added thickness mostly repeats.", "note": "This is one small glass. Its step scatters from glass to glass by 0.6 to 1.2 V, depending on the layer, so only the mean of many is a prediction. A state's shares are as the DFT code divides it among the atoms, and another division would give other shares.", "zero_of_the_shifts": "The blank only adds HfO₂ to HfO₂, which should shift nothing, yet its vacuum step lies 0.26 ± 0.05 V from that of the stack with no layer, for an unknown cause. So the zero of these shifts is unsure by about that much, and those from the blank were mostly more negative than the measured ones.", "threshold_shift_of_all_cells_V": {"mean": -0.42, "standard_error": 0.08, "cells": 127, "mean_from_the_stack_with_no_layer": -0.156}, "r2SCAN": {"vacuum_step_hafnia_less_silica_eV": 0.859, "slab_gap_eV": 2.053, "highest_filled_state_shares": {"Si": 0.0, "O": 0.95, "Hf": 0.05, "Mo": 0.0, "Ta": 0.0}, "lowest_empty_state_shares": {"Si": 0.01, "O": 0.38, "Hf": 0.01, "Mo": 0.6, "Ta": 0.0}, "threshold_shift_V": -2.691, "largest_force_left_eV_per_angstrom": 0.1, "dopants": {"Mo": {"effective_coordination_number": 4.05, "oxygen_bond_angstrom": 1.793, "share_of_its_oxygens_on_Si": 0.15, "share_of_its_oxygens_on_Hf": 0.38}, "Ta": {"effective_coordination_number": 5.01, "oxygen_bond_angstrom": 1.937, "share_of_its_oxygens_on_Si": 0.45, "share_of_its_oxygens_on_Hf": 0.09}}, "Si_O_Si_bridges": 43, "oxygens_on_one_Si": 9, "O_O_bonds": 0}, "structure_from_the_learned_potentials": {"cell_angstrom": [10.5, 10.5, 31.0], "elements": "Si O O O O Si O Si O O O O O O O O Si O O O O Si Si O Si Si Si Si O O O O O O O O O Si O O O Si Si O O O Si O Si Si Si Si O O Si O O O O O O O Si Si O O Si Si O Si O O Hf O O O Hf O O Hf O Hf Hf Hf O O O Hf Hf Hf O O O O O O O O O O O Hf O Hf Hf O O O Hf Hf O Hf O Hf O O O O O Hf Hf O O O O O Hf O O O O Hf Hf O Hf O O O O O O O Hf Hf O Mo O Mo Ta O O O O Mo O O Mo O O Mo O O O O O O O O O O O O Ta Mo O", "tags": "1111100110011010000000000111011101111111110010011001101101101011000000012121111111212112121212121221222211211111112122222122211122122111222212221111111111111111111111111111111", "positions_angstrom": [[2.631, 0.401, 11.286], [6.064, 1.968, 12.444], [2.371, 9.848, 18.107], [9.915, 6.183, 10.75], [4.058, 0.091, 10.583], [8.188, 0.898, 7.032], [1.486, 5.811, 5.383], [6.087, 8.793, 13.711], [1.123, 4.441, 12.009], [5.612, 6.841, 7.38], [10.018, 4.666, 8.642], [8.067, 2.772, 10.871], [8.507, 3.636, 16.235], [2.063, 1.444, 8.003], [8.478, 8.407, 10.715], [3.98, 1.221, 6.054], [5.26, 0.381, 6.625], [0.76, 6.857, 7.698], [5.217, 0.581, 8.226], [10.128, 4.132, 6.136], [8.543, 2.496, 7.359], [6.962, 6.324, 8.178], [1.515, 7.2, 6.292], [6.756, 0.891, 6.22], [4.861, 9.972, 9.334], [0.949, 5.884, 11.3], [9.354, 1.736, 10.89], [8.794, 9.384, 12.149], [9.312, 0.175, 6.058], [4.137, 2.011, 14.261], [6.26, 4.588, 12.158], [3.423, 8.113, 13.903], [3.102, 7.544, 6.506], [10.177, 8.978, 12.795], [8.161, 3.322, 13.394], [2.44, 2.008, 11.534], [6.259, 9.441, 9.975], [1.3, 2.873, 12.35], [1.549, 10.392, 10.19], [10.209, 1.578, 9.494], [7.244, 5.845, 9.809], [5.492, 1.262, 13.808], [1.259, 4.335, 6.096], [4.125, 8.691, 8.641], [1.73, 5.736, 9.886], [7.865, 5.227, 7.313], [2.407, 1.551, 6.373], [8.006, 6.405, 12.338], [6.584, 5.961, 13.011], [0.943, 5.465, 8.52], [9.067, 4.085, 7.391], [7.686, 9.148, 9.321], [2.342, 1.262, 16.015], [0.387, 9.993, 7.922], [8.376, 6.586, 10.793], [1.982, 3.011, 18.18], [1.448, 0.438, 5.677], [8.748, 0.276, 11.318], [0.15, 8.679, 17.284], [7.754, 7.709, 8.611], [10.381, 2.168, 12.036], [8.077, 10.421, 8.377], [7.098, 3.181, 12.156], [2.762, 2.44, 14.991], [0.643, 8.482, 5.74], [5.111, 9.277, 6.301], [0.287, 9.986, 6.299], [4.492, 8.036, 7.184], [2.027, 2.975, 5.639], [0.948, 0.635, 8.923], [1.867, 4.512, 7.6], [1.611, 2.716, 13.912], [8.461, 9.693, 24.078], [8.256, 7.397, 16.319], [4.58, 9.686, 25.565], [1.344, 0.884, 20.116], [10.246, 0.874, 21.515], [3.474, 2.67, 21.945], [0.712, 2.684, 21.775], [2.273, 6.163, 20.339], [6.031, 9.7, 21.707], [5.119, 7.849, 21.465], [0.626, 0.932, 25.175], [2.237, 9.498, 20.247], [7.346, 0.944, 23.795], [6.051, 8.399, 15.276], [8.996, 6.562, 18.677], [5.878, 0.939, 25.189], [7.609, 2.636, 20.323], [3.218, 6.177, 24.084], [3.468, 9.882, 21.843], [1.771, 9.679, 25.603], [3.529, 6.066, 21.941], [4.58, 6.181, 25.566], [6.036, 6.014, 21.535], [1.773, 6.177, 25.603], [1.166, 9.505, 15.108], [7.026, 6.193, 25.617], [1.775, 2.678, 25.602], [1.081, 4.479, 20.086], [4.63, 4.437, 23.601], [0.628, 7.93, 25.18], [4.626, 0.934, 23.604], [0.627, 4.43, 25.179], [2.165, 2.726, 20.357], [9.331, 8.704, 19.794], [4.583, 2.689, 25.558], [6.704, 7.88, 20.086], [7.36, 5.881, 19.85], [10.163, 7.892, 21.476], [8.747, 6.254, 21.718], [4.9, 0.917, 21.505], [1.475, 6.764, 14.781], [10.096, 4.494, 21.484], [9.873, 0.944, 23.592], [6.067, 2.59, 21.765], [9.878, 7.938, 23.596], [4.63, 7.929, 23.606], [9.83, 9.693, 25.55], [5.877, 4.439, 25.191], [8.464, 6.193, 24.084], [0.805, 9.591, 21.753], [7.348, 7.941, 23.799], [7.026, 2.69, 25.611], [7.023, 9.69, 25.608], [3.69, 7.907, 20.089], [4.914, 4.326, 21.437], [7.824, 9.437, 18.047], [2.1, 0.929, 23.787], [9.832, 6.187, 25.557], [8.74, 2.724, 22.005], [8.462, 2.694, 24.08], [3.216, 9.68, 24.086], [8.736, 9.657, 21.994], [7.604, 9.716, 20.259], [3.568, 4.384, 19.846], [9.875, 4.441, 23.595], [2.104, 7.928, 23.794], [7.348, 4.446, 23.8], [2.1, 4.429, 23.789], [0.81, 6.206, 21.821], [9.834, 2.689, 25.552], [5.879, 7.937, 25.193], [3.216, 2.681, 24.081], [2.292, 10.036, 12.597], [3.243, 6.465, 14.614], [3.648, 5.304, 13.441], [1.296, 10.391, 16.816], [6.486, 6.717, 16.153], [5.251, 10.182, 13.509], [5.742, 7.378, 12.888], [6.626, 1.524, 14.964], [8.844, 0.981, 20.085], [8.264, 2.464, 15.047], [4.753, 3.39, 17.66], [1.47, 7.124, 12.151], [9.064, 8.168, 17.875], [6.462, 6.123, 17.889], [0.064, 0.8, 17.481], [5.431, 1.704, 18.271], [5.117, 0.538, 17.108], [7.102, 2.22, 18.083], [2.53, 5.816, 18.048], [1.166, 7.823, 19.952], [8.756, 4.274, 19.958], [3.971, 1.52, 19.668], [6.239, 4.159, 19.855], [6.725, 5.605, 14.594], [7.578, 9.214, 13.158], [4.411, 6.35, 16.01], [6.268, 0.826, 19.868], [9.584, 1.406, 14.996], [1.467, 8.563, 13.513], [3.101, 4.211, 17.659], [2.876, 3.895, 15.811]]}, "structure_after_r2SCAN": {"cell_angstrom": [10.5, 10.5, 31.0], "elements": "Si O O O O Si O Si O O O O O O O O Si O O O O Si Si O Si Si Si Si O O O O O O O O O Si O O O Si Si O O O Si O Si Si Si Si O O Si O O O O O O O Si Si O O Si Si O Si O O Hf O O O Hf O O Hf O Hf Hf Hf O O O Hf Hf Hf O O O O O O O O O O O Hf O Hf Hf O O O Hf Hf O Hf O Hf O O O O O Hf Hf O O O O O Hf O O O O Hf Hf O Hf O O O O O O O Hf Hf O Mo O Mo Ta O O O O Mo O O Mo O O Mo O O O O O O O O O O O O Ta Mo O", "tags": "1111100110011010000000000111011101111111110010011001101101101011000000012121111111212112121212121221222211211111112122222122211122122111222212221111111111111111111111111111111", "positions_angstrom": [[2.627, 0.351, 11.289], [6.07, 1.839, 12.473], [2.405, 9.651, 18.054], [9.894, 6.139, 10.695], [4.062, 0.095, 10.573], [8.188, 0.898, 7.032], [1.486, 5.811, 5.383], [6.129, 8.68, 13.743], [1.004, 4.314, 11.944], [5.612, 6.841, 7.38], [10.018, 4.666, 8.642], [8.079, 2.68, 10.92], [8.626, 3.431, 16.293], [2.063, 1.444, 8.003], [8.441, 8.33, 10.728], [3.98, 1.221, 6.054], [5.26, 0.381, 6.625], [0.76, 6.857, 7.698], [5.217, 0.581, 8.226], [10.128, 4.132, 6.136], [8.543, 2.496, 7.359], [6.962, 6.324, 8.178], [1.515, 7.2, 6.292], [6.756, 0.891, 6.22], [4.861, 9.972, 9.334], [0.9, 5.789, 11.292], [9.354, 1.645, 10.906], [8.81, 9.303, 12.146], [9.312, 0.175, 6.058], [4.076, 1.847, 14.203], [6.313, 4.467, 12.192], [3.446, 7.991, 13.816], [3.102, 7.544, 6.506], [10.21, 8.911, 12.739], [8.166, 3.122, 13.48], [2.415, 1.955, 11.526], [6.259, 9.434, 9.961], [1.264, 2.776, 12.364], [1.564, 10.361, 10.16], [10.211, 1.567, 9.496], [7.208, 5.83, 9.793], [5.468, 1.132, 13.831], [1.259, 4.335, 6.096], [4.125, 8.691, 8.641], [1.72, 5.69, 9.891], [7.865, 5.227, 7.313], [2.407, 1.551, 6.373], [8.039, 6.293, 12.338], [6.633, 5.84, 13.043], [0.943, 5.465, 8.52], [9.067, 4.085, 7.391], [7.699, 9.144, 9.343], [2.281, 1.104, 15.968], [0.387, 9.993, 7.922], [8.355, 6.529, 10.793], [2.063, 2.75, 18.163], [1.448, 0.438, 5.677], [8.742, 0.16, 11.237], [0.182, 8.51, 17.198], [7.754, 7.709, 8.611], [10.378, 1.985, 12.081], [8.077, 10.421, 8.377], [7.121, 3.046, 12.232], [2.736, 2.3, 14.989], [0.643, 8.482, 5.74], [5.111, 9.277, 6.301], [0.287, 9.986, 6.299], [4.492, 8.036, 7.184], [2.027, 2.975, 5.639], [0.948, 0.635, 8.923], [1.867, 4.512, 7.6], [1.582, 2.657, 13.92], [8.574, 9.425, 24.041], [8.339, 7.176, 16.257], [4.693, 9.418, 25.527], [1.423, 0.622, 20.089], [10.334, 0.61, 21.484], [3.58, 2.412, 21.896], [0.818, 2.419, 21.746], [2.364, 5.914, 20.3], [6.133, 9.445, 21.681], [5.21, 7.592, 21.438], [0.739, 0.663, 25.138], [2.322, 9.239, 20.217], [7.459, 0.676, 23.758], [6.12, 8.293, 15.299], [9.066, 6.323, 18.601], [5.991, 0.671, 25.151], [7.71, 2.379, 20.278], [3.331, 5.909, 24.047], [3.571, 9.623, 21.791], [1.884, 9.411, 25.565], [3.639, 5.791, 21.884], [4.693, 5.912, 25.528], [6.142, 5.753, 21.514], [1.886, 5.908, 25.566], [1.151, 9.396, 15.057], [7.139, 5.924, 25.579], [1.888, 2.41, 25.564], [1.185, 4.216, 20.067], [4.743, 4.168, 23.563], [0.742, 7.661, 25.142], [4.74, 0.666, 23.566], [0.74, 4.161, 25.141], [2.252, 2.454, 20.33], [9.426, 8.471, 19.729], [4.696, 2.42, 25.52], [6.797, 7.621, 20.074], [7.468, 5.629, 19.846], [10.261, 7.633, 21.44], [8.846, 6.004, 21.641], [4.997, 0.661, 21.477], [1.517, 6.703, 14.784], [10.204, 4.224, 21.45], [9.986, 0.675, 23.554], [6.173, 2.333, 21.715], [9.991, 7.67, 23.558], [4.744, 7.66, 23.569], [9.944, 9.424, 25.512], [5.99, 4.171, 25.153], [8.577, 5.924, 24.047], [0.908, 9.32, 21.714], [7.462, 7.672, 23.761], [7.139, 2.422, 25.573], [7.136, 9.422, 25.57], [3.782, 7.653, 20.057], [5.019, 4.069, 21.406], [7.832, 9.164, 18.01], [2.213, 0.661, 23.75], [9.945, 5.919, 25.52], [8.85, 2.457, 21.952], [8.575, 2.425, 24.042], [3.329, 9.412, 24.048], [8.843, 9.386, 21.942], [7.674, 9.468, 20.232], [3.672, 4.111, 19.778], [9.988, 4.173, 23.557], [2.217, 7.66, 23.757], [7.461, 4.178, 23.762], [2.213, 4.16, 23.752], [0.913, 5.955, 21.785], [9.947, 2.421, 25.514], [5.992, 7.668, 25.156], [3.329, 2.412, 24.043], [2.319, 9.948, 12.567], [3.277, 6.359, 14.587], [3.644, 5.168, 13.428], [1.288, 10.219, 16.824], [6.563, 6.588, 16.164], [5.272, 10.049, 13.52], [5.797, 7.259, 12.911], [6.55, 1.432, 15.014], [8.927, 0.716, 20.048], [8.254, 2.259, 15.147], [4.822, 3.118, 17.587], [1.427, 6.992, 12.168], [9.126, 7.952, 17.862], [6.515, 5.938, 17.862], [0.091, 0.626, 17.549], [5.484, 1.443, 18.233], [5.109, 0.272, 17.092], [7.175, 1.906, 18.013], [2.634, 5.596, 18.042], [1.252, 7.566, 19.895], [8.861, 4.015, 19.923], [4.061, 1.246, 19.624], [6.338, 3.913, 19.805], [6.785, 5.46, 14.606], [7.609, 9.132, 13.166], [4.451, 6.251, 15.948], [6.35, 0.569, 19.827], [9.503, 1.121, 15.053], [1.491, 8.464, 13.506], [3.182, 3.971, 17.692], [2.931, 3.713, 15.82]]}, "run_times": ["melt and quench of 2 cells with the learned potential PET-MAD, 64 runs (175 atoms): 2,414 to 6,155 s each on 4 vCPUs (AMD EPYC, Intel Xeon).", "r²SCAN relaxation, 128 runs (175 atoms): 132 to 1,248 s each on 16 vCPUs (AMD EPYC, Intel Xeon).", "HSE06 single point, 4 runs (175 atoms): 655 to 1,782 s each on 16 vCPUs (AMD EPYC, Intel Xeon)."]}